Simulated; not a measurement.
{"formula": "MnC6H2O4N2·2H2O", "space_group": "P-1", "property": "Bader charges", "method": {"name": "r²SCAN+rVV10, with Bader's analysis of the density", "program": "our DFT code", "known_error": "In our tests on over 100 crystals, our DFT code's and VASP's mean charges of an element differed by 0.01 e in the median, and by about 0.3 e at most, in perchlorates, where our DFT code's match a calculation with all the electrons."}, "notes": ["Sites are numbered by element in the order of the structure's list, and are given only where an element's atoms differ by 0.05 e or more.", "A Bader charge is not an oxidation state: in a salt it's usually smaller, and in an alloy it also counts how the atoms share the space.", "Our own script averages the atoms' charges, and gives any maximum of the density on a bond between two like atoms of a non-metal or metalloid to those atoms.", "The remaining notes are on the crystal's structure and ground state.", "Without a U, the gap in r²SCAN+rVV10 of a compound with moments on an open d shell can be several times too narrow.", "r²SCAN+rVV10 can choose the wrong magnetic order, or give one to a crystal that really has none."], "structure": {"cell": {"a": 4.892, "b": 6.432, "c": 7.274, "alpha": 101.4, "beta": 102.89, "gamma": 111.92}, "sites": [["Mn", "1a", 0, 0, 0], ["C", "2i", 0.0946, 0.8747, 0.3823], ["C", "2i", 0.1034, 0.8559, 0.5707], ["C", "2i", 0.216, 0.7414, 0.2531], ["O", "2i", 0.194, 0.7683, 0.0827], ["O", "2i", 0.3339, 0.6225, 0.3245], ["O", "2i", 0.455, 0.2949, 0.1326], ["N", "2i", 0.01, 0.9823, 0.6878], ["H", "2i", 0.193, 0.7423, 0.6275], ["H", "2i", 0.4025, 0.6819, 0.9457], ["H", "2i", 0.4419, 0.4411, 0.1945]], "relaxed_in": "r²SCAN+rVV10", "starting_structure": "a measured one from the Crystallography Open Database"}, "values": {"mean_charges_e": {"Mn": 1.57, "C": 0.97, "O": -1.28, "N": -1.32, "H": 0.49}, "charges_of_unlike_sites_e": {"C1": 0.55, "C2": 0.59, "C3": 1.77, "O1": -1.28, "O2": -1.25, "O3": -1.3, "H1": 0.17, "H2": 0.64, "H3": 0.65}, "mean_basin_volumes_Å3": {"Mn": 10.5, "C": 7.3, "O": 16.5, "N": 13.4, "H": 2.8}}, "ground_state": {"method": "r²SCAN+rVV10", "program": "our DFT code", "energy_above_hull_meV_per_atom": 161, "magnetic_order": "antiferromagnetic"}, "notes_on_the_results": {"notes": ["The remaining notes are on the crystal's structure and ground state.", "Its volume ends 7% smaller than in the measured structure from which it began. The calculation leaves out thermal and zero-point expansion."]}, "run_times": {"this_property": ["Our DFT code, r²SCAN+rVV10 single point with Bader charges (42 atoms, 120 k-points, spin-polarised): 59 s on 16 vCPUs (AMD EPYC)."]}}